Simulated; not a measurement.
{"formula": "Sr2Pt3AgBi4", "space_group": "P-4m2", "property": "optical response and colour of a metal", "method": {"name": "r²SCAN+rVV10", "program": "dft", "known_error": "In our tests on 21 metals, its reflectance near 633 nm missed the measured one by 4 percentage points in the median, but by 19 to 28 in copper, TiN and AuAl₂, and in an earlier test by 38 in VN."}, "notes": ["The spectrum is that of independent particles, without local fields or spin–orbit coupling. The free electrons' damping isn't calculated, but taken as 0.1 eV. The transitions between bands are smeared by 0.1 eV, and their lifetimes, which would smooth peaks and dips, are left out.", "A reflectance is a flat surface's at normal incidence, and the colour is that of its mirror reflection in daylight. They and ε are means over polarisations. The film is free-standing and has that mean ε, and the sunlight is AM1.5G. The sphere is far smaller than the wavelength, and a value for a range is a mean over photon energy. The dip is the lowest clear local minimum from 390 to 750 nm, and its place is only rough.", "The lowest plasmon is taken as the first energy at which ε₁ rises through zero with an ε₂ under 2, or under 5 if that zero is sharp. The strongest peak of energy loss can lie far higher. Over 8 eV ε₁ often grazes zero, so the plasmon can be many eV wide, and another zero could have counted. Its energy hasn't been tested against measurement."], "values": {"unscreened_plasma_energy_of_free_electrons_eV": 3.74, "least_unscreened_plasma_energy_over_polarisations_eV": 2.89, "polarisation_of_plasmon_and_onset": "across c", "lowest_plasmon_eV": 11.86, "interband_onset_eV": null, "reflectance_percent": {"450 nm": 43, "550 nm": 40, "633 nm": 48, "650 nm": 51}, "permittivity_at_633_nm": {"ε1": -2.2, "ε2": 11}, "dip_in_reflectance": {"wavelength_nm": 530, "reflectance_percent": 39}, "interband_ε2": {"0.5 eV": 56, "0.75 eV": 45, "1 eV": 28, "1.25 eV": 22, "1.5 eV": 20, "2 eV": 10, "3 eV": 12, "5 eV": 8.0}, "plasmonic_quality_−ε1/ε2_at_633_nm": 0.2, "colour_CIELAB": {"L*": 70, "a*": 6, "b*": -2, "C*": 7}, "sunlight_absorbed_by_an_opaque_piece_percent": 45, "daylight_through_a_10_nm_film_percent": 39, "width_of_hyperbolic_range_eV": 0.0, "absorption_of_a_small_sphere_in_water_um2_per_um3": {"400 to 700 nm": 19, "700 to 1350 nm": 6.9}, "mean_interband_ε2_from_800_to_2500_nm": 33}, "structure": {"cell": {"a": 4.81, "c": 11.117}, "sites": [["Sr", "2g", 0, 0.5, 0.2392], ["Pt", "1a", 0, 0, 0], ["Pt", "2g", 0, 0.5, 0.625], ["Ag", "1b", 0.5, 0.5, 0], ["Bi", "1c", 0.5, 0.5, 0.5], ["Bi", "1d", 0, 0, 0.5], ["Bi", "2g", 0, 0.5, 0.8666]], "relaxed_in": "r²SCAN+rVV10", "starting_structure": "a calculated one from the Alexandria database"}, "ground_state": {"method": "r²SCAN+rVV10", "program": "dft", "energy_above_hull_meV_per_atom": 52, "magnetic_order": "none"}, "notes_on_the_results": {"notes": ["The free electrons' plasma energy is 3.74 eV (4.1 across c and 2.9 along c). The plasmon is given for light polarised across c, where the crystal conducts best. That polarisation's ε₁ first rises through zero at 2.07 eV, but with an ε₂ of 10 that is too damped to count as a plasmon. The lowest zero that is sharp, or has little loss, is the plasmon at 11.86 eV.", "Up to 8 eV, the mean ε₂ of the transitions between bands has a local peak of 13 at 2.9 eV. For light polarised across c, the ε₂ of the transitions between bands is already over 1 at 0.3 eV, the lowest energy that is looked at, so no onset is given. A clear window, in which it stays under 1 just above the plasmon, is looked for only where the plasmon lies under 5 eV.", "At 633 nm, depending on the polarisation, it reflects 47% across c and 51% along c, a contrast of 5 points by the unrounded values.", "The absorption of a small sphere of it in water has no strong, clear peak between 0.5 and 5 eV, but rises to 59 μm² per μm³ by 5 eV. The sphere's plasmon needs ε₁ near −3.5 and a small ε₂.", "From 0.43 eV to 0.79 eV, ε₁ is negative for one polarisation and positive for another, and that is the widest of several such stretches. But to count as hyperbolic it has to be larger in size than ε₂ in both, and no such range is 0.05 eV wide. Within that stretch it comes nearest at 0.56 eV, where ε is −47 + 61i across c and 20 + 57i along c."]}, "run_times": {"this_property": ["r²SCAN+rVV10 single point with independent-particle optics (10 atoms, 256 k-points, 128-point k-mesh for the optics, 174 bands, k·p interpolation between the k-points): 2.6 min on 4 vCPUs (AMD EPYC)."]}}